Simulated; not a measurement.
{"formula": "PbZnCo2F8", "space_group": "P2/m", "property": "band gap", "method": {"name": "HSE06, without phonons or spin–orbit coupling, but for the values that name the coupling", "program": "dft", "known_error": "In our tests on 44 magnetic insulators of 3d metals, HSE06 missed the measured gap, mostly an edge of absorption, by 0.7 eV on average, and was usually too wide."}, "notes": ["Whether the gap is direct is judged in the zone of the magnetic cell, which is twice as large as the crystal's primitive cell and folds its bands.", "Excitations within a partly filled d shell can absorb light far below this gap.", "That is with the moments along c, and is only an estimate, since a magnet's band edges may be other states in the two methods.", "The remaining notes are on the crystal's structure and ground state.", "r²SCAN+U can choose the wrong magnetic order, or give one to a crystal that really has none."], "values": {"band_gap_eV": 4.98, "gap_type": "indirect, but nearly direct", "least_direct_gap_eV": 4.99, "band_gap_with_spin_orbit_eV": 4.96, "sizes_of_the_largest_moments_within_atomic_spheres_μB": {"Co": 2.65}}, "structure": {"cell": {"a": 4.886, "b": 6.694, "c": 4.931, "beta": 91.48}, "sites": [["Pb", "1a", 0, 0, 0], ["Zn", "1b", 0, 0.5, 0], ["Co", "2l", 0.5, 0.2653, 0.5], ["F", "2m", 0.3725, 0, 0.7003], ["F", "2n", 0.3195, 0.5, 0.7123], ["F", "4o", 0.1876, 0.2884, 0.2287]], "relaxed_in": "r²SCAN+U (U = 2.3 eV on Co)", "starting_structure": "a calculated one from the Alexandria database"}, "ground_state": {"method": "r²SCAN+U", "program": "dft", "energy_above_hull_meV_per_atom": 75, "band_gap_eV": 3.78, "band_gap_with_spin_orbit_eV": 3.76, "magnetic_order": "antiferromagnetic"}, "notes_on_the_results": {"notes": ["The gap with spin–orbit coupling is HSE06's, less the 0.02 eV that the coupling takes from the gap in r²SCAN+U on this structure."]}, "run_times": {"this_property": ["HSE06 single point with band energies (24 atoms, 16 k-points, bands at 2 k-points, spin-polarised): 70 s on 16 vCPUs (Intel Xeon)."]}}